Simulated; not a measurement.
{"formula": "MgNiFe4O8", "space_group": "C2/m", "property": "refractive index and optical absorption", "method": {"name": "r²SCAN+U by independent particles, moved to HSE06's gap, without excitons, local fields, phonons or spin–orbit coupling", "program": "dft", "known_error": "We have no test on magnets, and in our tests on 54 other crystals with direct gaps over 1.2 eV, it missed the refractive index measured below the gap by 3% on average."}, "notes": ["In a magnet one shift for all transitions is crude, and those within an ion's own shell, which colour many such crystals, are missing.", "The onsets share the error of HSE06's gap. In our tests on 44 magnetic insulators of 3d metals, HSE06 missed the measured gap, mostly an edge of absorption, by 0.7 eV on average, and was usually too wide.", "The remaining notes are on the crystal's structure and ground state.", "In our tests on oxides, the gap in r²SCAN with a U missed measured ones by 0.5 eV on average, and was about as often too wide as too narrow.", "r²SCAN+U can choose the wrong magnetic order, or give one to a crystal that really has none."], "structure": {"cell": {"a": 10.187, "b": 5.934, "c": 5.905, "beta": 124.88}, "sites": [["Mg", "2a", 0, 0, 0], ["Ni", "2c", 0, 0, 0.5], ["Fe", "4f", 0.25, 0.25, 0.5], ["Fe", "4i", 0.3799, 0, 0.1308], ["O", "4i", 0.2472, 0, 0.2627], ["O", "4i", 0.2486, 0, 0.7366], ["O", "8j", 0.0107, 0.2413, 0.2612]], "relaxed_in": "r²SCAN+U (U = 2.4 eV on Ni and 2.5 eV on Fe)", "starting_structure": "a calculated one from the Materials Project"}, "values": {"refractive_index_at_long_wavelengths": 2.18, "electronic_permittivity": 4.74, "refractive_index_at_589_nm": 2.29, "refractive_index_at_589_nm_by_polarisation": {"at 9° from c": 2.24, "along b": 2.3, "nearly perpendicular to the bc plane": 2.31}, "birefringence_at_long_wavelengths": 0.055, "birefringence_at_589_nm": 0.069, "abbe_number": null, "onset_of_direct_absorption_at_1_per_μm_eV": 3.23, "onset_above_band_gap_eV": 0.72, "onset_of_direct_absorption_at_10_per_μm_eV": 3.7, "direct_absorption_at_589_nm_per_μm": 0, "efficiency_of_an_ideal_solar_cell_0.5_μm_thick_by_direct_absorption_percent": 1.9}, "ground_state": {"method": "r²SCAN+U", "program": "dft", "energy_above_hull_meV_per_atom": 1, "magnetic_order": "ferrimagnetic"}, "notes_on_the_results": {"notes": ["Every transition is moved up by 0.87 eV, which makes the least direct gap 3.19 eV, as in HSE06. The band gap in HSE06 is 2.50 eV, and without a phonon or the flip of a spin nothing is absorbed between the two.", "The transition across r²SCAN+U's least direct gap, at Γ, is weak: its Kane energy 2|p|²/m is 0.60 eV, as a mean over polarisations. That is summed over the 4 transitions within about 0.03 eV of the lowest. The first transition at that point whose mean Kane energy is 1 eV or more lies 1.80 eV higher.", "Some polarisation reaches 1 per μm at 3.21 eV, and at 3.31 eV all of them do, a spread of 0.11 eV. The first polarisation lies along b and the last at 52° from c, 90° apart.", "Up to 10 eV, the mean ε₂, smoothed, has peaks of 5.7 at 5.2 eV and 5.3 at 6.1 eV.", "The mean index rises by 0.0954 from 656 to 486 nm, for an Abbe number of 13.5, which doesn't count, since with the flip of a spin the crystal could absorb some of that light across its band gap.", "Sunlight (AM1.5G) offers 6.1 mA/cm² above the band gap of 2.50 eV, of which a film 500 nm thick on a mirror, with no reflection at its front, absorbs 1.0 by direct transitions. With only the radiative loss of a perfect absorber with that gap, a film's efficiency would be 1.9%."]}, "run_times": {"this_property": ["HSE06 single point with band energies (14 atoms, 48 k-points, bands at 3 k-points, spin-polarised): 38 s on 16 vCPUs (AMD EPYC).", "r²SCAN+U single point with independent-particle optics, 2 runs (14 atoms, 294 k-points, spin-polarised): 31 s (1 k-point for the optics, 45 empty bands) and 7.0 min (61 empty bands) on 16 vCPUs (AMD EPYC).", "Together these used 2.2 vCPU-hours."]}}